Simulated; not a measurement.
{"formula": "La2W2O7(TeO3)2", "space_group": "P-1", "property": "electric field gradients and quadrupole couplings", "method": {"name": "r²SCAN", "program": "dft", "known_error": "In our tests on 74 crystals, 83 quadrupole couplings of various elements lay typically 10% from the measured ones, and within 25% four times in five, though small ones can be far off."}, "notes": ["The gradients are for atoms at rest. Vzz is the tensor's principal value of largest size. A coupling is the size of eQVzz/h, for the isotope's tabulated quadrupole moment Q (Stone, IAEA, INDC(NDS)-0833, 2021). A site's number counts its element's sites in the structure's order.", "Spin–orbit coupling is left out, which can move the gradients at and beside W and Te. In our tests it moved some heavy elements' by next to nothing, and Bi's in Bi₂Se₃ by over half.", "We haven't compared a gradient at W1 and W2 with measurement, so the known error doesn't cover it.", "The remaining notes are on the crystal's structure and ground state.", "In a wide-gap oxide of Ti, V, Nb, Ta, Mo or W, the gap in r²SCAN is typically 0 to 15% below the measured edge of absorption, by our tests."], "caution": "Some of these results are doubtful; see the notes after them.", "values": {"sites": {"La1": {"Vzz_1e21_V_per_m2": 6.89, "asymmetry": 0.51, "Vzz_axis": "at 54° to its shortest bond (to O)", "isotope": "139La", "quadrupole_coupling_size_MHz": 34.3, "highest_NQR_line_MHz": 7.16}, "La2": {"Vzz_1e21_V_per_m2": -11.5, "asymmetry": 0.32, "Vzz_axis": "at 26° to its shortest bond (to O)", "isotope": "139La", "quadrupole_coupling_size_MHz": 57.3, "highest_NQR_line_MHz": 12.1}, "W1": {"Vzz_1e21_V_per_m2": -18.6, "asymmetry": 0.62}, "W2": {"Vzz_1e21_V_per_m2": 27.2, "asymmetry": 0.87}, "Te1": {"Vzz_1e21_V_per_m2": -47.6, "asymmetry": 0.32}, "Te2": {"Vzz_1e21_V_per_m2": -51.4, "asymmetry": 0.27}, "O1": {"Vzz_1e21_V_per_m2": 1.34, "asymmetry": 0.94, "isotope": "17O", "quadrupole_coupling_size_MHz": 0.829, "highest_NQR_line_MHz": 0.222}, "O2": {"Vzz_1e21_V_per_m2": 11.7, "asymmetry": 0.23, "isotope": "17O", "quadrupole_coupling_size_MHz": 7.24, "highest_NQR_line_MHz": 2.15}, "O3": {"Vzz_1e21_V_per_m2": 10.0, "asymmetry": 0.28, "isotope": "17O", "quadrupole_coupling_size_MHz": 6.21, "highest_NQR_line_MHz": 1.84}, "O4": {"Vzz_1e21_V_per_m2": -3.22, "asymmetry": 0.9, "isotope": "17O", "quadrupole_coupling_size_MHz": 1.99, "highest_NQR_line_MHz": 0.536}, "O5": {"Vzz_1e21_V_per_m2": 10.5, "asymmetry": 0.3, "isotope": "17O", "quadrupole_coupling_size_MHz": 6.52, "highest_NQR_line_MHz": 1.92}, "O6": {"Vzz_1e21_V_per_m2": 9.79, "asymmetry": 0.19, "isotope": "17O", "quadrupole_coupling_size_MHz": 6.06, "highest_NQR_line_MHz": 1.8}, "O7": {"Vzz_1e21_V_per_m2": -4.08, "asymmetry": 0.84, "isotope": "17O", "quadrupole_coupling_size_MHz": 2.53, "highest_NQR_line_MHz": 0.686}, "O8": {"Vzz_1e21_V_per_m2": 0.99, "asymmetry": 0.59, "isotope": "17O", "quadrupole_coupling_size_MHz": 0.61, "highest_NQR_line_MHz": 0.173}, "O9": {"Vzz_1e21_V_per_m2": -0.88, "asymmetry": 0.72, "isotope": "17O", "quadrupole_coupling_size_MHz": 0.547, "highest_NQR_line_MHz": 0.152}, "O10": {"Vzz_1e21_V_per_m2": 4.3, "asymmetry": 0.59, "isotope": "17O", "quadrupole_coupling_size_MHz": 2.66, "highest_NQR_line_MHz": 0.753}, "O11": {"Vzz_1e21_V_per_m2": -1.76, "asymmetry": 0.59, "isotope": "17O", "quadrupole_coupling_size_MHz": 1.09, "highest_NQR_line_MHz": 0.308}, "O12": {"Vzz_1e21_V_per_m2": 10.9, "asymmetry": 0.36, "isotope": "17O", "quadrupole_coupling_size_MHz": 6.77, "highest_NQR_line_MHz": 1.98}, "O13": {"Vzz_1e21_V_per_m2": 10.8, "asymmetry": 0.34, "isotope": "17O", "quadrupole_coupling_size_MHz": 6.69, "highest_NQR_line_MHz": 1.96}}}, "structure": {"cell": {"a": 6.778, "b": 6.968, "c": 11.739, "alpha": 90.23, "beta": 98.26, "gamma": 93.2}, "sites": [["La", "2i", 0.1368, 0.369, 0.3674], ["La", "2i", 0.2697, 0.8694, 0.8806], ["W", "2i", 0.2543, 0.8792, 0.1888], ["W", "2i", 0.3877, 0.3775, 0.7037], ["Te", "2i", 0.253, 0.3903, 0.0505], ["Te", "2i", 0.326, 0.8191, 0.5558], ["O", "2i", 0.0052, 0.1069, 0.848], ["O", "2i", 0.0807, 0.3201, 0.1555], ["O", "2i", 0.1183, 0.6565, 0.4849], ["O", "2i", 0.1597, 0.4673, 0.7265], ["O", "2i", 0.1794, 0.8617, 0.6758], ["O", "2i", 0.2286, 0.6641, 0.0495], ["O", "2i", 0.3041, 0.6521, 0.2794], ["O", "2i", 0.303, 0.0415, 0.3084], ["O", "2i", 0.3214, 0.2545, 0.57], ["O", "2i", 0.3419, 0.0362, 0.0729], ["O", "2i", 0.4202, 0.1775, 0.8044], ["O", "2i", 0.4837, 0.6149, 0.6221], ["O", "2i", 0.4954, 0.5902, 0.8543]], "relaxed_in": "r²SCAN", "starting_structure": "a guess, made by putting other elements into another crystal's structure, and relaxing or resizing it with learned potentials"}, "ground_state": {"method": "r²SCAN", "program": "dft", "energy_above_hull_meV_per_atom": 0, "magnetic_order": "none"}, "notes_on_the_results": {"notes": ["Where the asymmetry is near 1, Vzz's sign and axis say little."]}, "run_times": {"this_property": ["r²SCAN single point with electric field gradients (38 atoms, 80 k-points): 46 s on 16 vCPUs (Intel Xeon)."]}}